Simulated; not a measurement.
{"formula": "K2AgAs", "space_group": "Cmcm", "property": "spin–orbit splittings at the band edges", "method": {"name": "r²SCAN with spin–orbit coupling", "program": "dft", "known_error": "In our tests on 11 semiconductors with no atom heavier than tellurium, r²SCAN's split-off energies were typically 5% under the measured ones (in Carrier and Wei, arXiv:cond-mat/0403409), while its gaps are usually too narrow, and its spin splittings have had only one test against measurement (Sakano et al., arXiv:1205.3005)."}, "notes": ["The bands, and so the gap, were made self-consistent with spin–orbit coupling, with no atom moved.", "The crystal has an inversion, which with time reversal keeps every level twofold, so no band's spins are split.", "Coordinates of k are in the reciprocal axes of the conventional cell.", "The remaining notes are on the crystal's structure and ground state.", "The gap in r²SCAN+rVV10 is typically 20 to 30% too narrow, by our tests."], "values": {"r²SCAN_gap_without_the_coupling_eV": 1.49, "r²SCAN_gap_with_the_coupling_eV": 1.48, "valence_top_at": "zone-boundary point k = (1, 0, 0)", "conduction_bottom_at": "Γ", "valence_spin_splitting_meV": 0, "valence_spin_splitting_coefficient_α_eV_Å": 0, "conduction_spin_splitting_meV": 0, "conduction_spin_splitting_coefficient_α_eV_Å": 0}, "structure": {"cell": {"a": 9.894, "b": 7.873, "c": 5.949}, "sites": [["K", "8g", 0.1713, 0.3577, 0.25], ["Ag", "4a", 0, 0, 0], ["As", "4c", 0, 0.7391, 0.25]], "relaxed_in": "r²SCAN+rVV10", "starting_structure": "a measured one from the Crystallography Open Database"}, "ground_state": {"method": "r²SCAN+rVV10", "program": "dft", "energy_above_hull_meV_per_atom": 0, "magnetic_order": "none"}, "notes_on_the_results": {"notes": ["Without the coupling, neither edge is a threefold level that lies clear of the other bands, so no split-off energy is given.", "The remaining notes are on the crystal's structure and ground state.", "The crystal's relaxation began in space group C222_1 with 8 atoms in the primitive cell, and ended within 0.03 Å of the higher symmetry of space group Cmcm."]}, "run_times": {"this_property": ["r²SCAN single point, 2 runs (8 atoms): 7 s (36 k-points) and 10 s (180 k-points) on 4 vCPUs.", "r²SCAN single point with band energies, 2 runs (8 atoms, 36 k-points): 6 s (bands at 8 k-points) and 24 s (bands at 70 k-points) on 4 vCPUs (AMD EPYC).", "r²SCAN+SOC single point with band energies (8 atoms, 36 k-points, with a search for the band edges over many further k-points): 22 s on 16 vCPUs (AMD EPYC).", "Together these used 9.0 vCPU-minutes."]}}